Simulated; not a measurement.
{"series": "Adatoms on W(110) under 3% of biaxial compression", "what_changes": "the adatom", "about": "These values are gathered from the members' own records, and the series may have further members that aren't given here. A pair of members is compared in the methods that have both. The methods disagree on it if two put it in opposite orders, each by more than any stated margin, and it's otherwise too close to tell if one is within that margin. Signs are counted likewise. A percentage is null where the mean size is within the margin. Agreement between methods doesn't show that they're right.", "quantities": [{"quantity": "barrier for hopping, in the easiest direction, in eV", "methods_and_checks": ["Plane-wave PAW in the DFT code. Sites and paths were searched on a learned potential that was corrected to each member's first method, and were converged in every semilocal one, while any hybrid's values are single points. A barrier for hopping is the highest saddle on the lowest route that was found from the adatom's lowest site to a copy of it, less that site's energy. On flat faces, mostly of metals, r²SCAN+rVV10's barriers have a median error of 26% against 87 measurements, which misses our mark of 20%. No strained, capped, alloyed or partly covered metal was among them."], "members": [{"member": "Al", "r²SCAN+rVV10": 0.574, "PBEsol": 0.522, "RPBE": 0.499}, {"member": "Ti", "r²SCAN+rVV10": 0.456, "PBEsol": 0.454, "RPBE": 0.443}, {"member": "Mn", "r²SCAN+rVV10": 0.335, "PBEsol": 0.413, "RPBE": 0.336}, {"member": "Ni", "r²SCAN+rVV10": 0.516, "PBEsol": 0.512, "RPBE": 0.457}, {"member": "Cu", "r²SCAN+rVV10": 0.306, "PBEsol": 0.304, "RPBE": 0.245}, {"member": "Mo", "r²SCAN+rVV10": 0.791, "PBEsol": 0.786, "RPBE": 0.753}, {"member": "Ru", "r²SCAN+rVV10": 0.913, "PBEsol": 0.906, "RPBE": 0.843}, {"member": "Ag", "r²SCAN+rVV10": 0.204, "PBEsol": 0.207, "RPBE": 0.154}, {"member": "Ta", "r²SCAN+rVV10": 0.711, "PBEsol": 0.71, "RPBE": 0.688}, {"member": "W", "r²SCAN+rVV10": 0.946, "PBEsol": 0.924, "RPBE": 0.898}, {"member": "Ir", "r²SCAN+rVV10": 0.987, "PBEsol": 0.957, "RPBE": 0.886}, {"member": "Pt", "r²SCAN+rVV10": 0.693, "PBEsol": 0.663, "RPBE": 0.589}, {"member": "Au", "r²SCAN+rVV10": 0.263, "PBEsol": 0.253, "RPBE": 0.191}], "agreement": {"margin": 0.02, "all methods": {"on_each_member's_sign": {"agree": 13, "disagree": 0}, "on_each_pair's_order": {"agree": 73, "disagree": 0, "too_close_to_tell": 5}}, "PBEsol against r²SCAN+rVV10": {"on_each_member's_sign": {"agree": 13, "disagree": 0}, "on_each_pair's_order": {"agree": 75, "disagree": 0, "too_close_to_tell": 3}, "mean_difference": -0.00646, "mean_absolute_difference_as_percent_of_the_mean_size": 3.2, "mean_absolute_difference_in_changes_between_members_as_percent_of_their_mean_size": 9.1}, "RPBE against r²SCAN+rVV10": {"on_each_member's_sign": {"agree": 13, "disagree": 0}, "on_each_pair's_order": {"agree": 75, "disagree": 0, "too_close_to_tell": 3}, "mean_difference": -0.0548, "mean_absolute_difference_as_percent_of_the_mean_size": 9.3, "mean_absolute_difference_in_changes_between_members_as_percent_of_their_mean_size": 11.4}}}, {"quantity": "adsorption energy, in eV", "methods_and_checks": ["Plane-wave PAW in the DFT code. Sites and paths were searched on a learned potential that was corrected to each member's first method, and were converged in every semilocal one, while any hybrid's values are single points. An adsorption energy is from the clean slab and the free atom, and is negative where the atom binds. Against 26 measured adsorption energies of metal atoms, nearly all on metals, r²SCAN+rVV10's median error is 26% (0.53 eV; always guessing the measured median gives 15%), and it binds too strongly in 21. That misses our mark of 10%."], "members": [{"member": "Al", "r²SCAN+rVV10": -4.115, "PBEsol": -4.1, "RPBE": -3.45}, {"member": "Ti", "r²SCAN+rVV10": -5.075, "PBEsol": -5.785, "RPBE": -4.891}, {"member": "Mn", "r²SCAN+rVV10": -3.464, "PBEsol": -3.884, "RPBE": -3.04}, {"member": "Ni", "r²SCAN+rVV10": -4.726, "PBEsol": -5.403, "RPBE": -4.323}, {"member": "Cu", "r²SCAN+rVV10": -3.857, "PBEsol": -3.81, "RPBE": -3.033}, {"member": "Mo", "r²SCAN+rVV10": -5.125, "PBEsol": -6.083, "RPBE": -4.956}, {"member": "Ru", "r²SCAN+rVV10": -6.591, "PBEsol": -7.507, "RPBE": -6.128}, {"member": "Ag", "r²SCAN+rVV10": -3.117, "PBEsol": -3.066, "RPBE": -2.287}, {"member": "Ta", "r²SCAN+rVV10": -7.259, "PBEsol": -7.8, "RPBE": -6.587}, {"member": "W", "r²SCAN+rVV10": -6.745, "PBEsol": -7.467, "RPBE": -6.309}, {"member": "Ir", "r²SCAN+rVV10": -7.735, "PBEsol": -8.39, "RPBE": -6.985}, {"member": "Pt", "r²SCAN+rVV10": -6.851, "PBEsol": -7.046, "RPBE": -5.865}, {"member": "Au", "r²SCAN+rVV10": -4.114, "PBEsol": -4.036, "RPBE": -3.116}], "agreement": {"margin": 0.02, "all methods": {"on_each_member's_sign": {"agree": 13, "disagree": 0}, "on_each_pair's_order": {"agree": 73, "disagree": 4, "too_close_to_tell": 1}}, "PBEsol against r²SCAN+rVV10": {"on_each_member's_sign": {"agree": 13, "disagree": 0}, "on_each_pair's_order": {"agree": 73, "disagree": 4, "too_close_to_tell": 1}, "mean_difference": -0.431, "mean_absolute_difference_as_percent_of_the_mean_size": 8.7, "mean_absolute_difference_in_changes_between_members_as_percent_of_their_mean_size": 24.3}, "RPBE against r²SCAN+rVV10": {"on_each_member's_sign": {"agree": 13, "disagree": 0}, "on_each_pair's_order": {"agree": 74, "disagree": 2, "too_close_to_tell": 2}, "mean_difference": 0.6, "mean_absolute_difference_as_percent_of_the_mean_size": 11.3, "mean_absolute_difference_in_changes_between_members_as_percent_of_their_mean_size": 17.7}}}]}